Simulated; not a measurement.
{"formula": "Na4Dy3ErSe8", "space_group": "R-3m", "property": "refractive index and optical absorption", "method": {"name": "r²SCAN+rVV10 by independent particles, moved to HSE06's gap, without excitons, local fields, phonons or spin–orbit coupling", "program": "our DFT code", "known_error": "We have no test with 4f electrons held in the core, and in our tests on 54 other crystals with direct gaps over 1.2 eV, it missed the refractive index measured below the gap by 3% on average."}, "notes": ["The 4f electrons of Dy and Er are held in the core, so every transition from or to them is missing, and the real crystal can absorb light below these onsets.", "The onsets share the error of HSE06's gap. In our tests on six semiconductors with 4f electrons in the core, HSE06's gap was narrower than the measured one, mostly an edge of absorption, by 0.35 eV on average and by up to 0.6.", "The remaining notes are on the crystal's structure and ground state.", "Dy and Er are calculated as trivalent, with their 4f electrons held in the core, so those moments and levels are left out. Their PAW files are pslibrary's, regenerated with an added f projector that was set by agreement with VASP.", "The gap in r²SCAN+rVV10 is usually too narrow, but the 4f levels that are left out, above all Pr's and Tb's, can really lie inside a wide gap, and make the real one narrower still."], "structure": {"cell": {"a": 8.186, "c": 20.59}, "sites": [["Na", "3a", 0, 0, 0], ["Na", "9e", 0.5, 0, 0], ["Dy", "9d", 0.5, 0, 0.5], ["Er", "3b", 0, 0, 0.5], ["Se", "6c", 0, 0, 0.2444], ["Se", "18h", 0.1657, 0.8343, 0.5773]], "relaxed_in": "r²SCAN+rVV10", "starting_structure": "a calculated one from the Alexandria database"}, "values": {"refractive_index_at_long_wavelengths": 2.37, "electronic_permittivity": 5.63, "refractive_index_at_589_nm": 2.53, "refractive_index_at_589_nm_by_polarisation": {"across c": 2.59, "along c": 2.41}, "birefringence_at_long_wavelengths": 0.133, "birefringence_at_589_nm": 0.181, "abbe_number": null, "onset_of_direct_absorption_at_1_per_μm_eV": 3.57, "onset_above_band_gap_eV": 0.95, "onset_of_direct_absorption_at_10_per_μm_eV": 3.65, "direct_absorption_at_589_nm_per_μm": 0, "efficiency_of_an_ideal_solar_cell_0.5_μm_thick_by_direct_absorption_percent": 0.8}, "ground_state": {"method": "r²SCAN+rVV10", "program": "our DFT code", "energy_above_hull_meV_per_atom": 0, "magnetic_order_without_4f_moments": "none"}, "notes_on_the_results": {"notes": ["Every transition is moved up by 0.44 eV, which makes the least direct gap 2.61 eV, as in HSE06. That is also its band gap. The calculated cell is nearly 4 copies of a smaller one, whose bands it folds together, so the least direct gap here may be an indirect gap of that smaller cell.", "The transition across r²SCAN+rVV10's least direct gap, at Γ in this cell's folded zone, is forbidden or nearly so: its Kane energy 2|p|²/m is under 0.01 eV. The first transition at that point whose mean Kane energy is 1 eV or more lies 0.98 eV higher.", "Direct absorption that is under 1 per μm, but can still matter in a thick piece, begins at the least direct gap of 2.61 eV.", "The polarisations' onsets lie close together: their spread, from where one reaches 1 per μm to where all do, is 0.06 eV.", "Up to 10 eV, the mean ε₂, smoothed by 0.1 eV, has peaks of 12 at 4.0 eV and 10 at 6.7 eV.", "The mean index rises by 0.1373 from 656 to 486 nm, for an Abbe number of 11.1, which doesn't count, since the crystal absorbs at or near those wavelengths.", "Sunlight (AM1.5G) offers 4.9 mA/cm² above the band gap of 2.61 eV, of which a film 500 nm thick on a mirror, with no reflection at its front, absorbs 0.4. With only the radiative loss of a perfect absorber with that gap, a film's efficiency would be 0.8%."]}, "run_times": {"this_property": ["Our DFT code, HSE06 single point with band energies (16 atoms, 3×3×3 k-mesh, bands at 2 k-points): 62 s on 16 vCPUs (AMD EPYC).", "Our DFT code, r²SCAN+rVV10 single point with independent-particle optics (16 atoms, 50 k-points, 197 bands, k·p interpolation between the k-points): 2.0 min on 4 vCPUs (Intel Xeon).", "Our DFT code, r²SCAN+rVV10 single point with independent-particle optics (16 atoms, 50 k-points, 1 k-point for the optics, 48 empty bands): 43 s on 4 vCPUs (Intel Xeon).", "Together these used 27 vCPU-minutes."]}}